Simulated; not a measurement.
{"material": "amorphous SiO₂/largely crystalline HfO₂ with an oxide layer of 75% La and 25% Ga", "family": "dipole layers between amorphous silica and largely crystalline hafnia", "design": {"dopant": "La", "codopant": "Ga", "share": 25}, "added_cations_1e14_per_cm2": {"Ga": 1.81, "La": 5.44}, "method": "Learned potentials made this structure. NEP89 quenched the two films, and PET-MAD relaxed them, and then, with every mass set to 25 u, melted the middle of the stack at 5000 K, held it at 3200 K for 4.5 ps, cooled it to 1400 K in 9 ps and then to 100 K, and relaxed it. r²SCAN at 500 eV (PAW, Γ point, dipole correction) then relaxed it for up to 12 steps, towards 0.12 eV/Å. Atoms tagged 0 stayed where the potentials put them, and those tagged 2 moved as one body. The undoped stacks' and crystalline oxides' values were calculated beforehand in the DFT code, with the same PAW files. A threshold shift is the vacuum step of a blank, which is the same stack with a layer of HfO₂, less this stack's.", "check_against_measurements": "This method missed its check: for six elements, differences between mean shifts were 0.32 V off, where 0.25 was allowed and predicting no change gives 0.44. That supports a large change's direction, and not its size. The other quantities are unchecked. No measured shift was compared for Ga.", "limits": "There is no silicon channel, gate metal or fixed charge, and the layer was put at the interface by hand. The potentials have no explicit long-range electrostatics. PET-MAD's energies favour large dipoles more than r²SCAN's do, so it probably exaggerates differences between layers. The slab's free faces can set its gap. The melt's height is fixed by an assumed volume for each oxide, which the added thickness mostly repeats.", "note": "This is one small glass. Its step scatters from glass to glass by 0.6 to 1.2 V, depending on the layer, so only the mean of many is a prediction. A state's shares are as the DFT code divides it among the atoms, and another division would give other shares.", "zero_of_the_shifts": "The blank only adds HfO₂ to HfO₂, which should shift nothing, yet its vacuum step lies 0.26 ± 0.05 V from that of the stack with no layer, for an unknown cause. So the zero of these shifts is unsure by about that much, and those from the blank were mostly more negative than the measured ones.", "threshold_shift_of_all_cells_V": {"mean": -0.557, "standard_error": 0.062, "cells": 128, "mean_from_the_stack_with_no_layer": -0.292}, "r2SCAN": {"vacuum_step_hafnia_less_silica_eV": -0.221, "slab_gap_eV": 4.221, "highest_filled_state_shares": {"O": 0.95, "Si": 0.0, "Hf": 0.05, "Ga": 0.0, "La": 0.0}, "lowest_empty_state_shares": {"O": 0.54, "Si": 0.08, "Hf": 0.2, "Ga": 0.04, "La": 0.14}, "threshold_shift_V": -1.423, "largest_force_left_eV_per_angstrom": 0.947, "dopants": {"Ga": {"effective_coordination_number": 4.13, "oxygen_bond_angstrom": 1.882, "share_of_its_oxygens_on_Si": 0.33, "share_of_its_oxygens_on_Hf": 0.67}, "La": {"effective_coordination_number": 5.61, "oxygen_bond_angstrom": 2.431, "share_of_its_oxygens_on_Si": 0.55, "share_of_its_oxygens_on_Hf": 0.58}}, "Si_O_Si_bridges": 39, "oxygens_on_one_Si": 18, "O_O_bonds": 0}, "structure_from_the_learned_potentials": {"cell_angstrom": [10.5, 10.5, 29.0], "elements": "O O O O O O Si Si Si O O O Si O Si Si Si Si O O O O O Si O O O Si O O Si O O O Si O O O Si O O Si O O O O O Si Si O Si O O O O O Si O O Si O Si O Si Si Si O O Si O O O O Hf Hf O Hf Hf O O Hf O O O Hf O O O O O O O Hf O Hf O O O O O Hf Hf O O O Hf Hf Hf O Hf O Hf O O O Hf O Hf O O O O O Hf O O O O O Hf O O Hf O Hf O O O Hf O O Hf Hf O Ga La O O O Ga O La O La O O O O La O O La O La", "tags": "11001100000011010001100001110101101101101100000100001011100001010101011112222112122221212122212121222122211211112112121221211112221211111111221211111111111111111111", "positions_angstrom": [[0.911, 5.352, 12.432], [3.301, 5.323, 10.632], [2.245, 6.961, 5.795], [9.739, 0.756, 5.008], [1.309, 1.041, 10.918], [5.256, 8.926, 12.532], [4.377, 3.445, 6.576], [8.325, 4.834, 6.356], [2.793, 5.748, 6.723], [3.972, 4.904, 5.944], [1.731, 2.239, 8.646], [9.006, 8.667, 5.336], [6.896, 5.594, 15.554], [3.259, 7.27, 12.97], [6.05, 4.673, 8.584], [8.289, 1.043, 10.373], [5.438, 9.182, 6.412], [8.047, 7.608, 6.133], [8.058, 1.578, 6.779], [0.671, 3.575, 10.532], [4.19, 7.722, 10.447], [2.16, 9.079, 7.545], [0.265, 2.458, 6.585], [9.608, 6.411, 8.367], [4.755, 3.789, 8.136], [7.173, 4.209, 9.666], [0.311, 1.815, 16.986], [1.285, 9.937, 11.108], [3.973, 8.956, 5.737], [8.999, 4.274, 11.726], [6.451, 1.424, 6.656], [0.183, 2.822, 13.019], [8.647, 2.486, 15.607], [10.213, 9.863, 7.215], [8.063, 5.096, 10.736], [7.045, 1.869, 10.916], [1.187, 9.284, 5.138], [5.512, 6.079, 9.173], [3.642, 0.671, 15.091], [9.506, 5.06, 7.469], [9.098, 6.119, 9.872], [0.092, 4.041, 11.995], [5.422, 9.258, 8.055], [1.712, 4.614, 7.195], [3.032, 2.526, 6.462], [6.487, 8.022, 6.006], [5.645, 2.652, 5.944], [3.933, 6.349, 9.574], [9.346, 2.083, 5.919], [3.34, 6.514, 8.036], [2.411, 8.58, 6.009], [6.914, 4.845, 7.203], [6.598, 7.075, 14.879], [8.411, 7.38, 7.742], [0.666, 9.364, 9.717], [9.052, 0.404, 11.641], [0.642, 2.114, 9.882], [0.404, 7.352, 8.139], [8.251, 6.157, 5.419], [1.647, 2.975, 7.217], [6.047, 0.08, 5.853], [3.842, 8.384, 11.943], [5.942, 1.275, 8.189], [9.317, 9.695, 12.666], [10.173, 9.781, 5.594], [5.95, 10.457, 9.07], [8.738, 3.546, 5.435], [5.067, 10.474, 10.37], [0.667, 8.96, 8.159], [3.224, 1.047, 13.58], [7.565, 10.24, 9.514], [4.551, 9.813, 15.269], [3.463, 4.606, 13.824], [2.014, 4.347, 22.46], [9.011, 4.34, 22.466], [0.262, 0.205, 22.168], [0.267, 6.93, 23.561], [7.262, 2.802, 19.776], [8.446, 5.307, 16.063], [7.265, 5.456, 22.181], [9.847, 3.838, 16.399], [7.265, 0.206, 22.175], [5.516, 5.786, 23.992], [0.246, 2.927, 21.977], [3.763, 1.677, 23.561], [0.268, 4.35, 18.173], [2.012, 0.537, 23.978], [6.499, 6.478, 19.254], [5.511, 2.975, 23.945], [1.864, 4.192, 20.253], [2.022, 8.23, 23.924], [3.781, 8.179, 21.972], [0.258, 1.678, 23.56], [6.369, 1.248, 13.933], [3.772, 6.932, 23.56], [0.05, 9.678, 18.257], [9.018, 8.227, 23.938], [2.114, 9.281, 20.331], [2.018, 5.79, 23.984], [2.006, 2.977, 23.927], [5.517, 9.592, 22.456], [3.059, 3.972, 15.6], [9.014, 0.532, 23.986], [3.766, 0.206, 22.166], [5.522, 8.228, 23.936], [7.503, 7.96, 19.883], [5.518, 10.266, 18.198], [5.517, 4.341, 22.468], [9.065, 9.531, 20.4], [2.152, 5.326, 18.482], [8.9, 4.011, 20.368], [5.44, 5.035, 18.519], [5.508, 0.532, 23.984], [3.604, 3.899, 17.916], [1.432, 1.59, 19.496], [7.261, 1.678, 23.568], [0.396, 9.395, 12.367], [9.013, 9.591, 22.459], [1.671, 7.232, 18.866], [9.02, 5.785, 23.99], [3.771, 2.928, 21.979], [2.221, 0.275, 15.866], [3.769, 5.454, 22.176], [3.688, 8.081, 19.722], [6.492, 0.616, 16.679], [9.255, 7.062, 19.651], [4.389, 8.481, 17.859], [9.004, 2.975, 23.944], [7.259, 2.925, 21.983], [2.015, 9.596, 22.452], [5.982, 1.242, 19.533], [0.263, 5.453, 22.175], [0.264, 8.288, 19.834], [7.489, 9.346, 18.348], [0.115, 3.085, 19.807], [3.846, 6.097, 19.402], [3.596, 0.525, 18.239], [5.448, 9.117, 20.198], [1.523, 0.517, 17.797], [8.979, 1.717, 19.219], [0.261, 8.178, 21.975], [7.269, 6.932, 23.567], [6.642, 2.324, 15.574], [7.271, 8.176, 21.978], [8.906, 10.469, 18.774], [3.731, 2.264, 19.767], [2.674, 5.794, 16.485], [9.205, 10.178, 14.209], [2.763, 9.503, 11.524], [2.707, 5.557, 12.411], [9.578, 1.686, 9.536], [6.751, 8.005, 10.758], [7.063, 6.03, 11.543], [4.153, 7.443, 15.646], [6.771, 3.528, 17.968], [4.213, 2.147, 15.701], [5.619, 5.767, 16.654], [6.391, 4.206, 14.861], [0.428, 1.3, 14.502], [1.11, 3.725, 15.443], [5.574, 3.952, 20.308], [6.869, 9.436, 14.507], [8.16, 8.607, 12.49], [5.066, 1.538, 12.041]]}, "structure_after_r2SCAN": {"cell_angstrom": [10.5, 10.5, 29.0], "elements": "O O O O O O Si Si Si O O O Si O Si Si Si Si O O O O O Si O O O Si O O Si O O O Si O O O Si O O Si O O O O O Si Si O Si O O O O O Si O O Si O Si O Si Si Si O O Si O O O O Hf Hf O Hf Hf O O Hf O O O Hf O O O O O O O Hf O Hf O O O O O Hf Hf O O O Hf Hf Hf O Hf O Hf O O O Hf O Hf O O O O O Hf O O O O O Hf O O Hf O Hf O O O Hf O O Hf Hf O Ga La O O O Ga O La O La O O O O La O O La O La", "tags": "11001100000011010001100001110101101101101100000100001011100001010101011112222112122221212122212121222122211211112112121221211112221211111111221211111111111111111111", "positions_angstrom": [[0.854, 5.258, 12.524], [3.217, 5.247, 10.47], [2.245, 6.961, 5.795], [9.739, 0.756, 5.008], [1.353, 0.998, 10.996], [5.233, 8.586, 12.598], [4.377, 3.445, 6.576], [8.325, 4.834, 6.356], [2.793, 5.748, 6.723], [3.972, 4.904, 5.944], [1.731, 2.239, 8.646], [9.006, 8.667, 5.336], [6.768, 4.931, 14.79], [3.065, 7.133, 12.775], [6.05, 4.673, 8.584], [8.415, 0.92, 10.291], [5.438, 9.182, 6.412], [8.047, 7.608, 6.133], [8.058, 1.578, 6.779], [0.67, 3.439, 10.722], [4.169, 7.672, 10.389], [2.16, 9.079, 7.545], [0.265, 2.458, 6.585], [9.608, 6.411, 8.367], [4.755, 3.789, 8.136], [7.167, 4.175, 9.642], [0.506, 1.341, 17.066], [1.376, 9.88, 11.074], [3.973, 8.956, 5.737], [8.928, 4.29, 11.71], [6.451, 1.424, 6.656], [-0.178, 2.896, 13.29], [8.954, 2.077, 15.391], [10.213, 9.863, 7.215], [8.018, 5.1, 10.706], [7.276, 1.858, 10.845], [1.187, 9.284, 5.138], [5.518, 6.077, 9.147], [3.834, 0.311, 15.027], [9.506, 5.06, 7.469], [9.079, 6.115, 9.862], [-0.035, 3.979, 12.106], [5.422, 9.258, 8.055], [1.712, 4.614, 7.195], [3.032, 2.526, 6.462], [6.487, 8.022, 6.006], [5.645, 2.652, 5.944], [3.934, 6.316, 9.532], [9.346, 2.083, 5.919], [3.34, 6.514, 8.036], [2.411, 8.58, 6.009], [6.914, 4.845, 7.203], [6.411, 6.466, 14.364], [8.411, 7.38, 7.742], [0.687, 9.37, 9.704], [9.137, 0.182, 11.535], [0.703, 2.056, 9.921], [0.404, 7.352, 8.139], [8.251, 6.157, 5.419], [1.647, 2.975, 7.217], [6.047, 0.08, 5.853], [3.828, 8.265, 11.894], [5.942, 1.275, 8.189], [9.409, 9.495, 12.586], [10.173, 9.781, 5.594], [6.003, 10.453, 9.074], [8.738, 3.546, 5.435], [5.295, 10.4, 10.474], [0.667, 8.96, 8.159], [3.442, 0.793, 13.527], [7.645, 10.207, 9.376], [4.816, 9.54, 15.429], [3.652, 4.351, 13.406], [1.875, 3.675, 21.719], [8.872, 3.669, 21.725], [0.124, -0.466, 21.427], [0.129, 6.259, 22.82], [7.233, 2.109, 19.117], [8.353, 4.861, 15.282], [7.126, 4.784, 21.44], [9.986, 3.687, 15.532], [7.126, -0.465, 21.434], [5.378, 5.115, 23.251], [0.108, 2.256, 21.236], [3.625, 1.006, 22.82], [0.118, 3.96, 17.422], [1.874, -0.134, 23.237], [6.531, 5.824, 18.213], [5.372, 2.303, 23.204], [1.723, 3.514, 19.496], [1.884, 7.559, 23.183], [3.642, 7.508, 21.232], [0.12, 1.007, 22.819], [6.612, 0.657, 13.805], [3.633, 6.261, 22.819], [-0.156, 8.996, 17.518], [8.879, 7.556, 23.197], [1.892, 8.694, 19.565], [1.879, 5.119, 23.243], [1.867, 2.305, 23.186], [5.379, 8.92, 21.715], [3.416, 3.511, 15.209], [8.875, -0.139, 23.245], [3.628, -0.465, 21.425], [5.383, 7.557, 23.195], [7.401, 7.218, 19.171], [5.482, 9.554, 17.557], [5.378, 3.67, 21.728], [8.843, 8.835, 19.612], [2.035, 4.74, 17.873], [8.859, 3.276, 19.591], [5.329, 4.405, 17.863], [5.37, -0.14, 23.243], [3.521, 3.335, 17.355], [1.471, 0.795, 19.332], [7.123, 1.007, 22.827], [0.53, 9.306, 12.346], [8.874, 8.92, 21.718], [1.57, 6.644, 18.215], [8.882, 5.113, 23.249], [3.633, 2.256, 21.238], [2.34, -0.061, 15.675], [3.63, 4.783, 21.435], [3.528, 7.492, 19.012], [7.109, 0.055, 16.433], [9.142, 6.315, 19.024], [4.359, 7.731, 17.206], [8.866, 2.304, 23.203], [7.121, 2.254, 21.242], [1.877, 8.925, 21.712], [5.907, 0.568, 18.836], [0.125, 4.781, 21.434], [0.06, 7.626, 19.124], [7.34, 8.426, 17.535], [0.044, 2.297, 18.854], [3.792, 5.52, 18.784], [3.557, -0.381, 17.931], [5.381, 8.433, 19.47], [1.503, -0.256, 17.633], [8.824, 0.928, 18.609], [0.123, 7.506, 21.234], [7.131, 6.261, 22.826], [6.956, 1.849, 15.452], [7.132, 7.505, 21.237], [8.624, 9.776, 17.874], [3.695, 1.638, 19.085], [2.673, 5.299, 15.943], [9.342, 9.92, 14.136], [2.856, 9.466, 11.445], [2.652, 5.36, 12.234], [9.702, 1.579, 9.486], [6.722, 8.0, 10.701], [6.962, 5.993, 11.47], [4.123, 6.897, 15.047], [6.704, 2.87, 17.258], [4.61, 1.674, 15.608], [5.372, 4.768, 15.803], [6.528, 3.458, 14.095], [0.738, 0.943, 14.217], [1.508, 3.015, 15.152], [5.513, 3.331, 19.582], [7.077, 8.951, 14.494], [8.324, 8.354, 12.366], [5.458, 1.666, 12.186]]}, "run_times": ["melt and quench of 2 cells with the learned potential PET-MAD, 64 runs (164 atoms): 2,234 to 7,259 s each on 4 vCPUs (AMD EPYC, Intel Xeon).", "r²SCAN relaxation, 128 runs (164 atoms): 120 to 1,363 s each on 16 vCPUs (AMD EPYC, Intel Xeon).", "HSE06 single point, 4 runs (164 atoms): 431 to 812 s each on 16 vCPUs (AMD EPYC, Intel Xeon)."]}